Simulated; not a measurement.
{"formula": "Fe(TeO3)F", "space_group": "P2_1/c", "property": "electric field gradients and quadrupole couplings", "method": {"name": "r²SCAN+U (U = 2.5 eV on Fe)", "program": "dft", "known_error": "In our tests on 74 crystals, none a known magnet or with a U, 83 quadrupole couplings lay typically 10% from the measured ones, but small ones can be far off, and in four salts with nearly degenerate d orbitals Fe's Mössbauer splittings were mostly 1.6 to 3 times too large."}, "notes": ["The gradients are for atoms at rest. Vzz is the tensor's principal value of largest size. A coupling is the size of eQVzz/h, for the isotope's tabulated quadrupole moment Q (Stone, IAEA, INDC(NDS)-0833, 2021). A site's number counts its element's sites in the structure's order.", "Spin–orbit coupling is left out, which can move the gradients at and beside Te. In our tests it moved some heavy elements' by next to nothing, and Bi's in Bi₂Se₃ by over half.", "The gradients are those of the magnetic state, whose order, uneven filling of the orbitals or slight distortion can give a site a gradient or an asymmetry that the structure's symmetry forbids. Where it makes a site's atoms differ, the largest is given. An NQR line leaves out the hyperfine field of that order, which would split it.", "The remaining notes are on the crystal's structure and ground state.", "In our tests on oxides, the gap in r²SCAN with a U missed measured ones by 0.5 eV on average, and was about as often too wide as too narrow.", "r²SCAN+U can choose the wrong magnetic order, or give one to a crystal that really has none."], "caution": "Some of these results are doubtful; see the notes after them.", "structure": {"cell": {"a": 5.114, "b": 5.103, "c": 12.835, "beta": 105.42}, "sites": [["Fe", "4e", 0.1102, 0.2458, 0.072], ["Te", "4e", 0.3219, 0.1921, 0.832], ["O", "4e", 0.0762, 0.0787, 0.7031], ["O", "4e", 0.1221, 0.0651, 0.929], ["O", "4e", 0.4565, 0.11, 0.1569], ["F", "4e", 0.2372, 0.5627, 0.0099]], "relaxed_in": "r²SCAN+U (U = 2.5 eV on Fe)", "starting_structure": "a measured one from the Crystallography Open Database"}, "values": {"sites": {"Fe": {"Vzz_1e21_V_per_m2": -1.95, "asymmetry": 0.45}, "Te": {"Vzz_1e21_V_per_m2": -45.6, "asymmetry": 0.22}, "O1": {"Vzz_1e21_V_per_m2": 10.4, "asymmetry": 0.48, "Vzz_axis": "towards a neighbouring Te", "isotope": "17O", "quadrupole_coupling_size_MHz": 6.44, "highest_NQR_line_MHz": 1.85}, "O2": {"Vzz_1e21_V_per_m2": 9.85, "asymmetry": 0.65, "Vzz_axis": "towards a neighbouring Te", "isotope": "17O", "quadrupole_coupling_size_MHz": 6.1, "highest_NQR_line_MHz": 1.71}, "O3": {"Vzz_1e21_V_per_m2": 10.4, "asymmetry": 0.23, "Vzz_axis": "towards a neighbouring Te", "isotope": "17O", "quadrupole_coupling_size_MHz": 6.46, "highest_NQR_line_MHz": 1.92}, "F": {"Vzz_1e21_V_per_m2": 5.59, "asymmetry": 0.81}}}, "ground_state": {"method": "r²SCAN+U", "program": "dft", "energy_above_hull_meV_per_atom": 0, "magnetic_order": "antiferromagnetic"}, "notes_on_the_results": {"notes": ["By Löwdin's projections, O1's p orbital along the axis of Vzz holds 1.50 electrons, and the two across it 1.79 each on average; O2's p orbital along the axis of Vzz holds 1.53 electrons, and the two across it 1.81 each on average; O3's p orbital along the axis of Vzz holds 1.51 electrons, and the two across it 1.80 each on average. These counts move charge from anions to cations, so they compare only between sites with like neighbours, and to about 0.03 electron. In our tests such counts followed large changes of a gradient, but not always those of about 10%.", "Where the asymmetry is near 1, Vzz's sign and axis say little."]}, "run_times": {"this_property": ["r²SCAN+U single point with electric field gradients (24 atoms, 120 k-points, spin-polarised): 52 s on 16 vCPUs (AMD EPYC).", "r²SCAN+U single point (24 atoms, 120 k-points, spin-polarised): 61 s on 16 vCPUs (AMD EPYC).", "Together these used 30 vCPU-minutes."]}}